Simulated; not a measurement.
{"formula": "CaPd4In2Al", "space_group": "R-3m", "property": "plasma frequency and Fermi velocity", "method": {"name": "r²SCAN", "program": "The DFT code and BoltzTraP2 26.3.1", "known_error": "In our tests on 28 metals, its plasma frequencies missed the measured ones by 13% in the median and were mostly too high, most of all in the magnets Fe and FeSn, at 1.7 and 2.6 times the measured."}, "notes": ["BoltzTraP2 interpolated the bands from 1248 irreducible k-points. The sums over the Fermi surface are at 300 K, without spin–orbit coupling. The plasma frequency is Drude's, unscreened. All electrons are taken to have one mean free path λ, which isn't calculated. Correlations that make electrons heavier are left out."], "values": {"plasma_frequency_eV": 6.04, "rms_fermi_velocity_1e5_m_per_s": 8.64, "resistivity_times_mean_free_path_1e-16_ohm_m2": 12.5, "lowest_plasma_frequency_eV": 4.84, "highest_plasma_frequency_eV": 6.56, "resistivity_times_mean_free_path_along_best_axis_1e-16_ohm_m2": 10.6, "resistivity_times_mean_free_path_along_worst_axis_1e-16_ohm_m2": 18.9}, "structure": {"cell": {"a": 4.567, "c": 23.953}, "sites": [["Ca", "3a", 0, 0, 0], ["Pd", "6c", 0, 0, 0.1323], ["Pd", "6c", 0, 0, 0.3978], ["In", "6c", 0, 0, 0.2486], ["Al", "3b", 0, 0, 0.5]], "relaxed_in": "r²SCAN", "starting_structure": "a calculated one from the Alexandria database"}, "ground_state": {"method": "r²SCAN", "program": "dft", "energy_above_hull_meV_per_atom": 55, "magnetic_order": "none"}, "notes_on_the_results": {"notes": ["The plasma frequency is 6.56 eV in the ab plane and 4.84 along c, with a root mean square of 6.04. On their own k-mesh, these sums have 0.34 states per eV and atom at the Fermi level.", "The resistivity times λ is 10.6 × 10⁻¹⁶ Ω m² in the ab plane and 18.9 along c, with a harmonic mean of 12.5."]}, "run_times": {"this_property": ["r²SCAN single point with band energies (8 atoms, 392 k-points, bands at 58 k-points): 15 s on 4 vCPUs (AMD EPYC).", "r²SCAN single point with band energies, 6 runs (8 atoms, 392 k-points): from 10 s (bands at 169 k-points) to 24 s (bands at 1,248 k-points) on 16 vCPUs (AMD EPYC), summing to 98 s.", "BoltzTraP2, band interpolation and Boltzmann transport, 4 runs (8 atoms, 5 bands): from 11 s (396 irreducible k-points) to 15 s (1,248 irreducible k-points) on 4 vCPUs (AMD EPYC), summing to 54 s.", "Together these used 31 vCPU-minutes."]}}